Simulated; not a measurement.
{"step": "Ti(N(CH3)2)2(CH3)Cl* + H* → Ti(N(CH3)2)2Cl* + CH4*", "face": "γ-TiAl(110)", "about": "Part of a network of reactions for the thermal atomic layer deposition of TiAl on itself. The slab was cut from the crystal at rev-vdW-DF2's lattice (a = 2.808, c = 4.064 Å), and is 8.4 Å thick, with its lowest 57% of atoms held and Al outermost. Its indices are those of the usual four-atom cell, whose a is √2 times that one. In rev-vdW-DF2 it had the lowest surface energy, by only 1 to 3%, of 8 endings of 5 low-index faces that aren't polar, each in its smallest cell, at chemical potentials midway between those of the film's equilibria with its two neighbouring solids. In rev-vdW-DF2's tests of this slab with Cl, CO and an adatom, a finer k-mesh than the energies' moved an energy of adsorption by up to 0.02 eV (1.3%), a wider cell (where the site was the same) by 0.02 eV (1.4%), and more held layers by 0.09 eV (6.0%), where the percentages are of those energies' mean size. The film is taken to be this form of the crystal, though it may grow in another, or be amorphous. The clean slab has no moment in rev-vdW-DF2, but r²SCAN+rVV10 has a magnetic state that is 5 meV an atom lower, which isn't used.", "method": "Plane-wave PAW DFT in our DFT code. rev-vdW-DF2 made the structures and vibrations, from starts that learned potentials proposed, and r²SCAN+rVV10, optB88-vdW and RPBE are single points on those structures. optB88-vdW is close kin to rev-vdW-DF2, so their agreement shows little, and RPBE has no dispersion, so it binds large fragments too weakly. A star marks what is adsorbed. Each fragment is alone in its cell on a clean face, where a film that grows is crowded and rough. Energies are electronic, with no zero-point energy unless they say so. The slab is Al48Ti36, with its lowest 48 atoms held, in a cell of 1.37 nm² by 27.5 Å, with a dipole correction. Its k-mesh is 2×2 shifted for structures and 3×3 for energies, which are extrapolated from a Gaussian smearing of 0.2 eV. Each energy had a search for lower electronic states. rev-vdW-DF2's also tested for a magnet, and the other methods have spin only where it found one. Wavenumbers are with the slab held still, so by the reduced mass the stretch of a bond to one of its atoms is too low, by up to about half where that atom is much the lighter. Reactants and products are each at their lowest found, and apart, from runs that aren't among those timed here. Atoms count as bonded within 1.22 times the sum of their covalent radii plus 0.1 Å, and hollows of different stacking aren't told apart.", "search": "The learned potential PET-MAD began 18 scans and 40 guesses with the bonds half made, and refined the lowest, which it also tried at 24 other places. Another learned potential climbed from 32 copies of the lowest tops. DFT tried 1 of the lowest paths, and a lower one may exist. Moves between sites and conformers are taken to be faster than the step. One calculator jumped between all these structures, which is the likely cause of any warning on its trajectory's energy.", "known_errors": ["Against 15 barriers of small molecules on Ru, Rh, Ir and NiAl, derived from measurements (three are those of functionals that match molecular beams, one of them RPBE), the mean absolute error was 0.41 eV (46% of the mean size) in rev-vdW-DF2, 0.50 (55%) in r²SCAN+rVV10, 0.35 (39%) in optB88-vdW and 0.16 (18%) in RPBE. On average rev-vdW-DF2 put the 7 from the gas 0.56 eV (77%) too low, the 5 splittings on the surface 0.29 eV (31%) too low and the 3 recombinations 0.28 eV (22%) too high. In rev-vdW-DF2, 29 differences between them of over 0.2 eV (0.87 on average) were 58% off, and 86% had the right sign. So rev-vdW-DF2 missed our pass mark (0.2 eV and 25%, with differences under 50% off and 85% right in sign). RPBE met it. Trends between faces are barely tested. No measured case had a halogen, a precursor or a large ligand, or was on Mo or a silicide.", "In all 26 whole reactions that were checked against tabulated enthalpies (of metal halides, carbonyls and RuO₄), all four methods put the way from the gaseous precursor to the film too far uphill, by a mean 1.6 to 1.9 eV a molecule (47% to 57% of the mean size). Their spread doesn't show this error, and how it's shared among the steps is unknown.", "A random 162 steps were searched again on PET-MAD alone, about three times as hard and from another seed. In rev-vdW-DF2 its top was over 0.1 eV lower (about 14% of a typical barrier) in 24, and that much higher in 11. Only 10 of the lower ones were converged saddles that lead to the products, and those were at most 0.5 eV lower.", "As a test of the program alone, VASP made r²SCAN+rVV10 single points on the same structures for 1099 steps of smaller fragments without spin. Its barriers differed from our DFT code's by a mean 0.004 eV (0.6% of their mean size), and by at most 0.03."], "outcome": "The top is a saddle that was converged on DFT's forces, with a negative curvature along its mode. DFT relaxations from its two sides gave the structures before and after it. Those could stop at 0.05 eV/Å, so either may be a shelf and no true minimum.", "top_above_the_reactants_eV": {"rev-vdW-DF2": 1.3, "r²SCAN+rVV10": 1.38, "optB88-vdW": 1.29, "RPBE": 1.15, "range": "0.23 eV, 18% of their mean size (0.09 eV without RPBE)"}, "reaction_energy_eV": {"rev-vdW-DF2": -0.11, "r²SCAN+rVV10": -0.04, "optB88-vdW": -0.13, "RPBE": -0.73, "range": "0.69 eV, 273% of their mean size (0.09 eV without RPBE)", "signs": "agree"}, "rates": {"about": "By transition-state theory, at kT/h over the highest in free energy of the top and the two sides, with no tunnelling, diffusion or count of equivalent paths. Where two fragments meet, a constant is per site, and is to be multiplied by both coverages. The adsorbate's atoms vibrate harmonically on a rigid slab, with imaginary modes and those under 50 cm⁻¹ raised to that, which understates the entropy of what is loosely bound.", "°C": [200, 300, 400], "forward": {"rev-vdW-DF2_zero_point_change_to_the_top_eV": -0.03, "rev-vdW-DF2_prefactor_over_the_top_at_300_°C_per_s": "2.9e+13", "log10_rate_constant_per_s": {"rev-vdW-DF2": [-0.1, 2.3, 4.0], "r²SCAN+rVV10": [-1.0, 1.6, 3.4], "optB88-vdW": [0.0, 2.4, 4.1], "RPBE": [1.5, 3.7, 5.2], "range": [2.5, 2.1, 1.8], "range_without_RPBE": [1.0, 0.8, 0.7]}}, "backward": {"rev-vdW-DF2_zero_point_change_to_the_top_eV": -0.07, "rev-vdW-DF2_prefactor_over_the_top_at_300_°C_per_s": "5.6e+08", "log10_rate_constant_per_s": {"rev-vdW-DF2": [-5.4, -3.0, -1.3], "r²SCAN+rVV10": [-5.5, -3.1, -1.4], "optB88-vdW": [-5.5, -3.1, -1.4], "RPBE": [-10.3, -7.1, -4.8], "range": [4.9, 4.1, 3.5], "range_without_RPBE": [0.1, 0.1, 0.1]}}}, "in_rev-vdW-DF2": {"apart": {"Ti(N(CH3)2)2(CH3)Cl*": "Ti to 4 Al and 1 Ti; C to 1 Al; N to 1 Al (×2); Cl to 1 Al", "H*": "H to 1 Al and 2 Ti", "Ti(N(CH3)2)2Cl*": "Ti to 4 Al and 1 Ti; N to 1 Al (×2)", "CH4*": "no bond to the slab"}, "along_the_path": {"before": {"eV_against_the_top_on_the_structures_mesh": -0.51, "parting_Ti1–C2_Å": 2.18, "forming_C2–H25_Å": 2.53, "bonded": "Ti to 4 Al and 1 Ti; N to 1 Al (×2); Cl to 1 Al; H to 1 Al"}, "top": {"eV_against_the_top_on_the_structures_mesh": 0.0, "parting_Ti1–C2_Å": 2.28, "forming_C2–H25_Å": 1.53, "bonded": "Ti to 4 Al and 1 Ti; N to 1 Al (×2); Cl to 1 Al; H to 1 Al"}, "after": {"eV_against_the_top_on_the_structures_mesh": -1.29, "parting_Ti1–C2_Å": 4.42, "forming_C2–H25_Å": 1.1, "bonded": "Ti to 4 Al and 1 Ti; N to 1 Al (×2); Cl to 1 Al"}}, "at_the_top": {"bonds_to_the_slab_Å": {"Ti1–Al(s)": [2.77, 2.9, 2.91, 3.12], "Ti1–Ti(s)": [2.98], "N10–Al(s)": [1.97], "N19–Al(s)": [1.96], "Cl24–Al(s)": [2.41], "H25–Al(s)": [1.98]}, "own_bonds_Å": {"Ti1–C2": 2.28, "Ti1–N10": 2.27, "C6–N10": 1.48, "N10–C11": 1.47, "Ti1–N19": 2.31, "C15–N19": 1.48, "N19–C20": 1.48, "Ti1–Cl24": 2.48, "Ti1–H25": 1.81}, "bader_charge_e": -1.57, "bader_charges_e": {"Ti1": 1.41, "C2": -0.27, "C6": 0.3, "N10": -1.34, "C11": 0.29, "C15": 0.3, "N19": -1.34, "C20": 0.29, "Cl24": -0.78}, "work_function_eV": {"clean": 4.29, "with_it": 3.91}, "d_band_centre_of_the_bonded_atoms_when_clean_eV": 1.13, "largest_move_of_a_slab_atom_Å": 0.19, "wavenumbers_cm-1": "1003i 62 80 81 115 132 139 149 161 178 184 191 207 217 236 246 254 259 281 301 318 329 368 374 396 430 439 497 498 534 744 889 893 912 1013 1017 1066 1069 1089 1089 1121 1125 1157 1196 1198 1377 1380 1381 1406 1410 1411 1421 1426 1436 1438 1441 1444 1455 1461 1550 2812 2863 2869 2878 2884 2920 2922 2927 2933 2996 2998 3022 3030 3052 3098", "structure_Å": "Ti1 0.00 0.00 1.71; C2 -0.91 -1.12 3.48; H3 -1.88 -0.81 3.87; H4 -0.11 -0.64 4.07; H5 -0.82 -2.21 3.59; C6 2.95 -0.88 2.92; H7 3.72 -1.68 2.95; H8 2.65 -0.65 3.96; H9 3.41 0.01 2.48; N10 1.79 -1.34 2.12; C11 1.47 -2.69 2.61; H12 2.32 -3.38 2.44; H13 0.58 -3.10 2.11; H14 1.29 -2.68 3.70; C15 -2.98 1.03 2.72; H16 -3.30 0.07 2.29; H17 -3.78 1.77 2.53; H18 -2.89 0.92 3.82; N19 -1.71 1.50 2.13; C20 -1.39 2.77 2.81; H21 -1.09 2.59 3.86; H22 -0.57 3.30 2.31; H23 -2.28 3.43 2.82; Cl24 1.53 1.81 2.45; H25 -1.36 -1.16 2.02; Ti(s) 0.16 0.19 -1.26; Al(s) 2.15 -1.24 0.19; Al(s) -1.89 -1.23 0.12; Al(s) 2.14 1.63 0.13; Al(s) -1.87 1.61 0.18"}}, "run_times": ["a search for a fragment's poses with the learned potential PET-MAD (108 atoms): 980 s on 16 vCPUs (AMD EPYC).", "a search for a step's saddles with the learned potential PET-MAD (109 atoms): 3,790 s on 16 vCPUs (Intel Xeon).", "rev-vdW-DF2 search for a saddle and its ends in our DFT code, with the learned potential PET-MAD choosing the steps (109 atoms): 808 s on 16 vCPUs (AMD EPYC).", "rev-vdW-DF2 relaxation of a slab in our DFT code (84 atoms): 24 s on 16 vCPUs (AMD EPYC).", "rev-vdW-DF2 single point on a slab in our DFT code, with a search for lower electronic states, 3 runs (84 to 109 atoms): 22 to 366 s each on 16 vCPUs (AMD EPYC).", "r²SCAN+rVV10 single point on a slab in our DFT code, with a search for lower electronic states, 2 runs (84 to 109 atoms): 122 to 349 s each on 16 vCPUs (AMD EPYC).", "optB88-vdW single point on a slab in our DFT code, with a search for lower electronic states, 2 runs (84 to 109 atoms): 37 to 80 s each on 16 vCPUs (AMD EPYC).", "RPBE single point on a slab in our DFT code, with a search for lower electronic states, 2 runs (84 to 109 atoms): 27 to 48 s each on 16 vCPUs (AMD EPYC).", "searches for saddles and their ends with a learned potential, and not DFT (109 atoms): 17 s on one shared H100.", "rev-vdW-DF2 force constants of an adsorbate by finite differences in our DFT code, 5 runs (109 atoms): 486 to 1,837 s each on 16 vCPUs (AMD EPYC, Intel Xeon)."]}